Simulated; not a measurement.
{"formula": "Yb8Ge3Sb5", "space_group": "I4/mmm", "property": "electric field gradients and quadrupole couplings", "method": {"name": "r²SCAN+rVV10", "program": "dft", "known_error": "In our tests on 74 crystals, none a known magnet or with a U, 83 quadrupole couplings lay typically 10% from the measured ones, but small ones can be far off, and in four salts with nearly degenerate d orbitals Fe's Mössbauer splittings were mostly 1.6 to 3 times too large."}, "notes": ["The gradients are for atoms at rest. Vzz is the tensor's principal value of largest size. A coupling is the size of eQVzz/h, for the isotope's tabulated quadrupole moment Q (Stone, IAEA, INDC(NDS)-0833, 2021). A site's number counts its element's sites in the structure's order.", "Spin–orbit coupling is left out, which can move the gradients at and beside Yb and Sb. In our tests it moved some heavy elements' by next to nothing, and Bi's in Bi₂Se₃ by over half.", "The remaining notes are on the crystal's structure and ground state.", "r²SCAN binds trivalent Yb too weakly, by about 0.6 eV for each Yb atom beyond its usual error, and divalent YbCl₂ by 0.4, in our tests against measurement.", "r²SCAN puts ytterbium's filled 4f states too high, which often closes a gap, and then makes its magnetic order unreliable."], "caution": "Some of these results are doubtful; see the notes after them.", "structure": {"cell": {"a": 15.793, "c": 6.76}, "sites": [["Yb", "8h", 0.375, 0.375, 0], ["Yb", "8i", 0.1859, 0, 0], ["Yb", "16k", 0.1461, 0.6461, 0.25], ["Ge", "4d", 0, 0.5, 0.25], ["Ge", "8i", 0.3815, 0, 0], ["Sb", "4e", 0, 0, 0.2424], ["Sb", "8h", 0.195, 0.195, 0], ["Sb", "8j", 0.2319, 0.5, 0]], "relaxed_in": "r²SCAN+rVV10", "starting_structure": "a measured one from the Crystallography Open Database"}, "values": {"sites": {"Yb1": {"Vzz_1e21_V_per_m2": null}, "Yb2": {"Vzz_1e21_V_per_m2": null}, "Yb3": {"Vzz_1e21_V_per_m2": null}, "Ge1": {"Vzz_1e21_V_per_m2": 2.34, "asymmetry": 0.01, "isotope": "73Ge", "quadrupole_coupling_size_MHz": 11.1, "highest_NQR_line_MHz": 1.85}, "Ge2": {"Vzz_1e21_V_per_m2": -16.4, "asymmetry": 0.26, "isotope": "73Ge", "quadrupole_coupling_size_MHz": 77.6, "highest_NQR_line_MHz": 12.9}, "Sb1": {"Vzz_1e21_V_per_m2": 29.1, "asymmetry": 0.01, "Vzz_axis": "along c (towards a neighbouring Sb)", "isotope": "121Sb", "quadrupole_coupling_size_MHz": 382, "highest_NQR_line_MHz": 115}, "Sb2": {"Vzz_1e21_V_per_m2": -8.06, "asymmetry": 0.26, "Vzz_axis": "at right angles to c", "isotope": "121Sb", "quadrupole_coupling_size_MHz": 106, "highest_NQR_line_MHz": 31.3}, "Sb3": {"Vzz_1e21_V_per_m2": 11.8, "asymmetry": 0.4, "Vzz_axis": "along c", "isotope": "121Sb", "quadrupole_coupling_size_MHz": 155, "highest_NQR_line_MHz": 45.0}}}, "ground_state": {"method": "r²SCAN+rVV10", "program": "dft", "energy_above_hull_meV_per_atom": 5, "magnetic_order": "ferrimagnetic", "kind_of_order_is_decided_in_this_method": false}, "notes_on_the_results": {"notes": ["In 10²¹ V/m², Vzz comes out as −20.3 (asymmetry 0.12) at Yb1, −9.79 (asymmetry 0.92) at Yb2 and −4.81 (asymmetry 0.43) at Yb3. That isn't given as a value, since the f shell may be partly filled, and this calculation can't be relied on for which of its orbitals are filled.", "At Ge1 and Ge2, a coarser mesh of k-points may change the gradient by up to a quarter, or by 0.04 × 10²¹ V/m² where it is small.", "The gradients are those of the magnetic state, whose order, uneven filling of the orbitals or slight distortion can give a site a gradient or an asymmetry that the structure's symmetry forbids. Where it makes a site's atoms differ, the largest is given. Vzz runs from −9.79 to +6.95 at Yb2 and from −4.81 to −4.46 at Yb3. An NQR line leaves out the hyperfine field of that order, which would split it.", "Where the asymmetry is near 1, Vzz's sign and axis say little.", "The remaining notes are on the crystal's structure and ground state.", "The magnetic order is undecided, since the lowest states are too close to rank with confidence. DFT often gives a metal weak moments that the real one lacks, so this one's may not be real.", "Its moment on Yb probably comes from its 4f states lying too high, since divalent Yb has none."]}, "run_times": {"this_property": ["r²SCAN+rVV10 single point with electric field gradients, with its SCF unconverged, 6 runs (32 atoms, spin-polarised): from 18 min (80 k-points) to 86 min (120 k-points) on 16 vCPUs (Intel Xeon), summing to 5.4 h.", "r²SCAN+rVV10 single point with electric field gradients, 3 runs (32 atoms, spin-polarised): from 99 min (80 k-points) to 2.6 h (120 k-points) on 32 vCPUs (Intel Xeon), summing to 6.0 h.", "r²SCAN+rVV10 single point, with its SCF unconverged, 2 runs (32 atoms, 160 k-points, spin-polarised): 40 to 86 min each on 16 vCPUs (Intel Xeon).", "r²SCAN+rVV10 single point, out of memory (32 atoms, 160 k-points, spin-polarised): 2 s on 32 vCPUs (Intel Xeon).", "Together these used 312 vCPU-hours."]}}